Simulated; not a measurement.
{"formula": "C4H5N3O5", "space_group": "Cmc2_1", "property": "band gap", "method": {"name": "HSE06, without phonons or spin–orbit coupling, but for the values that name the coupling", "program": "dft", "known_error": ""}, "notes": ["Coordinates of k are in the reciprocal axes of the conventional cell."], "values": {"band_gap_eV": 3.71, "gap_type": "indirect, but nearly direct", "valence_top_at": "Γ", "conduction_bottom_at": "zone-boundary point k = (0, 1, 0)", "least_direct_gap_eV": 3.73, "least_direct_gap_at": "Γ", "band_gap_with_spin_orbit_eV": 3.71}, "structure": {"cell": {"a": 5.858, "b": 14.132, "c": 7.52}, "sites": [["C", "4a", 0, 0.0701, 0], ["C", "4a", 0, 0.2158, 0.1756], ["C", "4a", 0, 0.2208, 0.8375], ["C", "4a", 0, 0.2706, 0.0094], ["H", "4a", 0, 0.0811, 0.2734], ["H", "4a", 0, 0.088, 0.7283], ["H", "4a", 0, 0.3642, 0.4059], ["H", "4a", 0, 0.3882, 0.607], ["H", "4a", 0, 0.4827, 0.9343], ["O", "4a", 0, 0.0169, 0.497], ["O", "4a", 0, 0.2501, 0.3247], ["O", "4a", 0, 0.259, 0.6925], ["O", "4a", 0, 0.4143, 0.8878], ["O", "4a", 0, 0.4174, 0.49], ["N", "4a", 0, 0.1192, 0.1569], ["N", "4a", 0, 0.1231, 0.8476], ["N", "4a", 0, 0.3617, 0.0329]], "relaxed_in": "r²SCAN+rVV10", "starting_structure": "a measured one from the Crystallography Open Database"}, "ground_state": {"method": "r²SCAN+rVV10", "program": "dft", "energy_above_hull_meV_per_atom": 207, "band_gap_eV": 2.4, "magnetic_order": "none"}, "notes_on_the_results": {"notes": ["Spin–orbit coupling doesn't change the gap in r²SCAN on this structure, and so is taken not to change HSE06's.", "The remaining notes are on the crystal's structure and ground state.", "Its volume ends 5% smaller than in the measured structure from which it began. The calculation leaves out thermal and zero-point expansion."]}, "run_times": {"this_property": ["HSE06 single point with band energies (34 atoms, 36 k-points, bands at 3 k-points): 25 s on 16 vCPUs (AMD EPYC).", "r²SCAN single point (34 atoms, 36 k-points): 8 s on 4 vCPUs (AMD EPYC).", "r²SCAN single point (34 atoms, 120 k-points): 11 s on 16 vCPUs (AMD EPYC).", "r²SCAN single point with band energies (34 atoms, 36 k-points, bands at 48 k-points): 11 s on 16 vCPUs (AMD EPYC).", "r²SCAN single point with band energies (34 atoms, 36 k-points, bands at 8 k-points): 15 s on 4 vCPUs (AMD EPYC).", "r²SCAN+SOC single point with band energies (34 atoms, 36 k-points, with a search for the band edges over many further k-points): 39 s on 16 vCPUs (AMD EPYC).", "Together these used 24 vCPU-minutes.", "Of these, the runs added for a study of the band edges with spin–orbit coupling (methods run: r²SCAN, r²SCAN+SOC) used 18 vCPU-minutes.", "A calculation may also rest on runs that weren't added for it."]}}